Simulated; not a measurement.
{"material": "In₀.₁₂₅Al₀.₂₅Ga₀.₆₂₅N/In₀.₁₂₅Al₀.₃₇₅Ga₀.₅N on GaN(10−10)", "family": "junctions of wurtzite nitrides and oxides", "design": {"substrate": "GaN", "face": "10-10", "first": "In0.125Al0.25Ga0.625N", "second": "In0.125Al0.375Ga0.5N"}, "junction": "In₀.₁₂₅Al₀.₂₅Ga₀.₆₂₅N/In₀.₁₂₅Al₀.₃₇₅Ga₀.₅N on GaN(10−10)", "substrate": "GaN", "face": "10-10", "method": "VASP 6.6.1, with our DFT code for larger cells. Each layer is strained to the substrate's lattice and relaxed in r²SCAN+rVV10. Its band edges are HSE06's, plus the shift that spin–orbit coupling gives the valence edge in r²SCAN. A superlattice of the two, relaxed in r²SCAN, lines them up. An alloy's conduction edge is the centre of its lowest unfolded valley. For the second layer, our DFT code then relaxed the small cell and several random ones of 256 atoms in r²SCAN+rVV10, under the same strain, and calculated their levels in HSE06. The random cells' mean edges take the place of the small cell's. They are lined up with that cell by the mean potential at their atoms. The two programs' energies are matched at the small cell's highest filled and lowest empty levels, and our DFT code's unfolded weights are scaled to match VASP's in the small cell. The superlattice, the spin–orbit shift and the structures that are shown are the small cell's.", "check_against_measurements": {"summary": "Against ten measured wurtzite junctions, all with GaN or ZnO as one side, changes in the barrier for holes were worse than predicting none. That comes from ScAlN on GaN, which missed a second-hand value (Jin et al., 2020, as quoted by Lonergan et al., 2026) by 0.79 eV. Our DFT code gives the same barrier within 0.01, and the cause is unchecked. Scandium was left out of these rules after that was seen. The other nine missed by 0.07 on average, where their measured barriers average only 0.11 and none is over 0.25, so they miss the bar too. Of four barriers for electrons, two came out at about half the measured value, and one at over twice it. Larger barriers are unchecked, and the gaps weren't scored.", "properties": {"barrier for electrons": {"bar": "missed, with only four measured junctions against the six needed, which were 0.18 eV off on barriers that average 0.33", "least_change_taken_as_resolved": "0.35 eV"}, "barrier for holes": {"bar": "missed, with an error in a change of 0.25 eV, or 0.09 without one junction with scandium, where predicting no change has 0.17 and the bar is half of that", "least_change_taken_as_resolved": "0.35 eV"}}, "failed": {"barrier for holes, counting one junction with scandium, which was then left out of the family": "an error in a change of 0.25 eV, against a bar of 0.09 and 0.17 for predicting no change"}}, "limits": "The atoms are at rest and the interfaces abrupt. Each layer is taken as coherent and uniform, whether or not it could be grown so. This method's gaps are mostly too small, by up to about 0.3 eV in cubic III–V compounds, 0.5 in cubic II–VI ones and 0.9 in ZnO, so it can close a narrow gap that is really open. In the second layer, the small cell lines indium up in a chain, which tends to lift and split its top valence levels. That is why the edges are from larger cells. The splitting and the structures that are shown, the superlattice's too, have the chain, and aren't the random alloy's. The random cells' standard errors are only from the scatter between them, and their edges aren't known to have converged with their size. In the second layer, the highest level of some random cells is a tail state with little of Γ's weight, and their band itself lies lower. The alloy of the first layer has only its small cell. An alloy's small cell can split its top valence bands without any strain, which lifts its valence edge. The small cell also mixes the valleys, so the conduction edge can lie 0.3 eV or more above the cell's lowest level, and is then uncertain by about 0.1. The check against measurements was made without the larger cells, so it doesn't test that step.", "definition": "A barrier is the step in energy that a carrier meets in passing from the first layer into the second, as the mean of the superlattice's two interfaces. For electrons it is the second layer's conduction edge less the first's, and for holes the first layer's valence edge less the second's.", "barriers_eV": {"HSE06": {"electrons": 0.086, "holes": 0.093}, "HSE06 with spin–orbit coupling": {"electrons": 0.086, "holes": 0.092}}, "alignment_as_calculated": "of type I, with both carriers in the first layer, though its smaller barrier is near enough to zero for the method's error to change the type", "first_layer": {"material": "In0.125Al0.25Ga0.625N", "cell": "one special quasirandom structure of 32 atoms", "unstrained_a_by_Vegards_law_A": 3.207, "mean_strain_in_plane_percent": -0.52, "strain_along_growth_axis_percent": 0.37, "mean_tensile_stress_in_plane_GPa": -2.3, "mean_bond_lengths_A": {"Al–N": 1.896, "Ga–N": 1.953, "In–N": 2.096}, "band_gap_eV": {"HSE06": 3.226, "HSE06 with spin–orbit coupling": 3.226}, "HSE06_valleys_above_conduction_edge_eV": {"Γ": [0.0], "U": [2.1, 2.16, 2.13], "K": [2.93], "M": [2.97, 3.08, 2.95]}, "r2SCAN_splitting_of_top_two_valence_bands_by_strain_and_the_cells_low_symmetry_eV": 0.079, "structure_before_relaxing": {"cell_A": [[10.362, 0.0, 0.0], [0.0, 6.364, 0.0], [0.0, -3.182, 5.572]], "symbols": ["In", "N", "Al", "N", "Al", "N", "In", "N", "Ga", "N", "Ga", "N", "Ga", "N", "Ga", "N", "Ga", "N", "Ga", "N", "Ga", "N", "Ga", "N", "Ga", "N", "Al", "N", "Ga", "N", "Al", "N"], "positions_A": [[1.295, 0.0, 1.857], [3.238, 0.0, 1.857], [3.886, 1.591, 0.929], [0.648, 1.591, 0.929], [1.295, -1.591, 4.644], [3.238, -1.591, 4.644], [3.886, 0.0, 3.715], [0.648, 0.0, 3.715], [1.295, 3.182, 1.857], [3.238, 3.182, 1.857], [3.886, 4.773, 0.929], [0.648, 4.773, 0.929], [1.295, 1.591, 4.644], [3.238, 1.591, 4.644], [3.886, 3.182, 3.715], [0.648, 3.182, 3.715], [6.476, 0.0, 1.857], [8.419, 0.0, 1.857], [9.067, 1.591, 0.929], [5.829, 1.591, 0.929], [6.476, -1.591, 4.644], [8.419, -1.591, 4.644], [9.067, 0.0, 3.715], [5.829, 0.0, 3.715], [6.476, 3.182, 1.857], [8.419, 3.182, 1.857], [9.067, 4.773, 0.929], [5.829, 4.773, 0.929], [6.476, 1.591, 4.644], [8.419, 1.591, 4.644], [9.067, 3.182, 3.715], [5.829, 3.182, 3.715]]}, "structure_after_relaxing": {"cell_A": [[10.362, 0.0, 0.0], [0.0, 6.364, 0.0], [0.0, -3.182, 5.575]], "symbols": ["In", "N", "Al", "N", "Al", "N", "In", "N", "Ga", "N", "Ga", "N", "Ga", "N", "Ga", "N", "Ga", "N", "Ga", "N", "Ga", "N", "Ga", "N", "Ga", "N", "Al", "N", "Ga", "N", "Al", "N"], "positions_A": [[1.27, -0.009, 1.846], [3.378, 0.032, 1.742], [3.895, 1.594, 0.91], [0.602, 1.689, 0.834], [1.243, -1.605, 4.663], [3.138, -1.682, 4.758], [3.919, -0.007, 3.751], [0.626, -0.041, 3.84], [1.274, 3.179, 1.851], [3.258, 3.147, 1.844], [3.913, 4.765, 0.916], [0.525, 4.662, 0.88], [1.22, 1.6, 4.667], [3.161, 1.686, 4.719], [3.841, 3.189, 3.733], [0.61, 3.219, 3.718], [6.511, 0.012, 1.829], [8.475, -0.03, 1.832], [9.042, 1.614, 0.919], [5.807, 1.606, 0.906], [6.514, -1.611, 4.65], [8.448, -1.645, 4.631], [9.037, -0.005, 3.732], [6.033, 0.007, 3.709], [6.472, 3.18, 1.865], [8.431, 3.213, 1.897], [9.024, 4.75, 0.923], [5.87, 4.769, 0.908], [6.532, 1.621, 4.645], [8.481, 1.643, 4.667], [9.069, 3.184, 3.708], [5.81, 3.186, 3.712]]}}, "second_layer": {"material": "In0.125Al0.375Ga0.5N", "cell": "one special quasirandom structure of 32 atoms, and 12 random cells of 256 for its edges", "unstrained_a_by_Vegards_law_A": 3.197, "mean_strain_in_plane_percent": -0.12, "strain_along_growth_axis_percent": 0.05, "mean_tensile_stress_in_plane_GPa": -1.0, "mean_bond_lengths_A": {"Al–N": 1.905, "Ga–N": 1.953, "In–N": 2.092}, "band_gap_eV": {"HSE06": 3.405, "HSE06 with spin–orbit coupling": 3.404}, "standard_errors_of_the_random_cells_mean_eV": {"valence_edge": 0.016, "conduction_edge": 0.005, "gap": 0.02}, "small_cells_HSE06_valleys_above_its_own_conduction_edge_eV": {"Γ": [0.0], "U": [1.98, 1.97, 1.95], "K": [2.65], "M": [2.88, 2.85, 2.77]}, "small_cells_r2SCAN_splitting_of_top_two_valence_bands_by_strain_and_its_low_symmetry_eV": 0.211, "small_cells_own_highest_level_above_the_valence_edge_eV": 0.152, "structure_before_relaxing": {"cell_A": [[10.362, 0.0, 0.0], [0.0, 6.364, 0.0], [0.0, -3.182, 5.541]], "symbols": ["Al", "N", "Ga", "N", "Al", "N", "Ga", "N", "Ga", "N", "Ga", "N", "Ga", "N", "Ga", "N", "In", "N", "Ga", "N", "In", "N", "Ga", "N", "Al", "N", "Al", "N", "Al", "N", "Al", "N"], "positions_A": [[1.295, 0.0, 1.847], [3.238, 0.0, 1.847], [3.886, 1.591, 0.924], [0.648, 1.591, 0.924], [1.295, -1.591, 4.618], [3.238, -1.591, 4.618], [3.886, 0.0, 3.694], [0.648, 0.0, 3.694], [1.295, 3.182, 1.847], [3.238, 3.182, 1.847], [3.886, 4.773, 0.924], [0.648, 4.773, 0.924], [1.295, 1.591, 4.618], [3.238, 1.591, 4.618], [3.886, 3.182, 3.694], [0.648, 3.182, 3.694], [6.476, 0.0, 1.847], [8.419, 0.0, 1.847], [9.067, 1.591, 0.924], [5.829, 1.591, 0.924], [6.476, -1.591, 4.618], [8.419, -1.591, 4.618], [9.067, 0.0, 3.694], [5.829, 0.0, 3.694], [6.476, 3.182, 1.847], [8.419, 3.182, 1.847], [9.067, 4.773, 0.924], [5.829, 4.773, 0.924], [6.476, 1.591, 4.618], [8.419, 1.591, 4.618], [9.067, 3.182, 3.694], [5.829, 3.182, 3.694]]}, "structure_after_relaxing": {"cell_A": [[10.362, 0.0, 0.0], [0.0, 6.364, 0.0], [0.0, -3.182, 5.54]], "symbols": ["Al", "N", "Ga", "N", "Al", "N", "Ga", "N", "Ga", "N", "Ga", "N", "Ga", "N", "Ga", "N", "In", "N", "Ga", "N", "In", "N", "Ga", "N", "Al", "N", "Al", "N", "Al", "N", "Al", "N"], "positions_A": [[1.275, -0.019, 1.836], [3.182, -0.022, 1.836], [3.797, 1.599, 0.927], [0.739, 1.56, 0.902], [1.275, -1.61, 4.606], [3.182, -1.613, 4.606], [3.797, 0.008, 3.697], [0.739, -0.031, 3.672], [1.274, 3.191, 1.853], [3.206, 3.196, 1.857], [3.868, 4.756, 0.912], [0.613, 4.791, 0.931], [1.274, 1.6, 4.623], [3.206, 1.605, 4.627], [3.868, 3.165, 3.682], [0.613, 3.2, 3.701], [6.49, 0.008, 1.856], [8.614, -0.026, 1.834], [9.153, 1.612, 0.935], [5.718, 1.731, 1.004], [6.49, -1.583, 4.626], [8.614, -1.617, 4.604], [9.153, 0.021, 3.705], [5.718, 0.14, 3.774], [6.463, 3.183, 1.847], [8.413, 3.215, 1.868], [9.079, 4.758, 0.914], [5.831, 4.652, 0.848], [6.463, 1.592, 4.617], [8.413, 1.624, 4.638], [9.079, 3.167, 3.684], [5.831, 3.061, 3.618]]}}, "superlattice_before_relaxing": {"cell_A": [[10.362, 0.0, 0.0], [0.0, 6.364, 0.0], [0.0, 0.0, 22.231]], "symbols": ["In", "N", "Al", "N", "Al", "N", "In", "N", "Ga", "N", "Ga", "N", "Ga", "N", "Ga", "N", "Ga", "N", "Ga", "N", "Ga", "N", "Ga", "N", "Ga", "N", "Al", "N", "Ga", "N", "Al", "N", "In", "N", "Al", "N", "Al", "N", "In", "N", "Ga", "N", "Ga", "N", "Ga", "N", "Ga", "N", "Ga", "N", "Ga", "N", "Ga", "N", "Ga", "N", "Ga", "N", "Al", "N", "Ga", "N", "Al", "N", "Al", "N", "Ga", "N", "Al", "N", "Ga", "N", "Ga", "N", "Ga", "N", "Ga", "N", "Ga", "N", "In", "N", "Ga", "N", "In", "N", "Ga", "N", "Al", "N", "Al", "N", "Al", "N", "Al", "N", "Al", "N", "Ga", "N", "Al", "N", "Ga", "N", "Ga", "N", "Ga", "N", "Ga", "N", "Ga", "N", "In", "N", "Ga", "N", "In", "N", "Ga", "N", "Al", "N", "Al", "N", "Al", "N", "Al", "N"], "positions_A": [[1.27, 6.355, 1.846], [3.378, 0.032, 1.742], [3.895, 1.594, 0.91], [0.602, 1.689, 0.834], [1.243, 4.759, 4.663], [3.138, 4.682, 4.758], [3.919, 6.357, 3.751], [0.626, 6.323, 3.84], [1.274, 3.179, 1.851], [3.258, 3.147, 1.844], [3.913, 4.765, 0.916], [0.525, 4.662, 0.88], [1.22, 1.6, 4.667], [3.161, 1.686, 4.719], [3.841, 3.189, 3.733], [0.61, 3.219, 3.718], [6.511, 0.012, 1.829], [8.475, 6.334, 1.832], [9.042, 1.614, 0.919], [5.807, 1.606, 0.906], [6.514, 4.753, 4.65], [8.448, 4.719, 4.631], [9.037, 6.359, 3.732], [6.033, 0.007, 3.709], [6.472, 3.18, 1.865], [8.431, 3.213, 1.897], [9.024, 4.75, 0.923], [5.87, 4.769, 0.908], [6.532, 1.621, 4.645], [8.481, 1.643, 4.667], [9.069, 3.184, 3.708], [5.81, 3.186, 3.712], [1.27, 3.173, 7.421], [3.378, 3.214, 7.318], [3.895, 4.776, 6.485], [0.602, 4.871, 6.41], [1.243, 1.577, 10.238], [3.138, 1.5, 10.334], [3.919, 3.175, 9.326], [0.626, 3.141, 9.415], [1.274, 6.361, 7.426], [3.258, 6.329, 7.419], [3.913, 1.583, 6.491], [0.525, 1.48, 6.455], [1.22, 4.782, 10.242], [3.161, 4.868, 10.294], [3.841, 0.007, 9.309], [0.61, 0.037, 9.293], [6.511, 3.194, 7.404], [8.475, 3.152, 7.407], [9.042, 4.796, 6.495], [5.807, 4.788, 6.481], [6.514, 1.571, 10.226], [8.448, 1.537, 10.207], [9.037, 3.177, 9.307], [6.033, 3.189, 9.284], [6.472, 6.362, 7.44], [8.431, 0.031, 7.472], [9.024, 1.568, 6.498], [5.87, 1.587, 6.483], [6.532, 4.803, 10.22], [8.481, 4.825, 10.242], [9.069, 0.002, 9.283], [5.81, 0.004, 9.287], [1.275, 6.345, 12.986], [3.182, 6.342, 12.987], [3.797, 1.599, 12.078], [0.739, 1.56, 12.053], [1.275, 4.754, 15.756], [3.182, 4.751, 15.757], [3.797, 0.008, 14.848], [0.739, 6.333, 14.823], [1.274, 3.191, 13.004], [3.206, 3.196, 13.007], [3.868, 4.756, 12.062], [0.613, 4.791, 12.082], [1.274, 1.6, 15.774], [3.206, 1.605, 15.777], [3.868, 3.165, 14.832], [0.613, 3.2, 14.852], [6.49, 0.008, 13.007], [8.614, 6.338, 12.985], [9.153, 1.612, 12.085], [5.718, 1.731, 12.155], [6.49, 4.781, 15.777], [8.614, 4.747, 15.755], [9.153, 0.021, 14.855], [5.718, 0.14, 14.925], [6.463, 3.183, 12.997], [8.413, 3.215, 13.018], [9.079, 4.758, 12.064], [5.831, 4.652, 11.999], [6.463, 1.592, 15.767], [8.413, 1.624, 15.788], [9.079, 3.167, 14.834], [5.831, 3.061, 14.769], [1.275, 3.163, 18.526], [3.182, 3.16, 18.527], [3.797, 4.781, 17.618], [0.739, 4.742, 17.593], [1.275, 1.572, 21.296], [3.182, 1.569, 21.297], [3.797, 3.19, 20.388], [0.739, 3.151, 20.363], [1.274, 0.009, 18.544], [3.206, 0.014, 18.547], [3.868, 1.574, 17.602], [0.613, 1.609, 17.622], [1.274, 4.782, 21.314], [3.206, 4.787, 21.317], [3.868, 6.347, 20.372], [0.613, 0.018, 20.392], [6.49, 3.19, 18.547], [8.614, 3.156, 18.525], [9.153, 4.794, 17.625], [5.718, 4.913, 17.695], [6.49, 1.599, 21.317], [8.614, 1.565, 21.295], [9.153, 3.203, 20.395], [5.718, 3.322, 20.465], [6.463, 0.001, 18.537], [8.413, 0.033, 18.558], [9.079, 1.576, 17.604], [5.831, 1.47, 17.539], [6.463, 4.774, 21.307], [8.413, 4.806, 21.328], [9.079, 6.349, 20.374], [5.831, 6.243, 20.309]]}, "superlattice_after_relaxing": {"cell_A": [[10.362, 0.0, 0.0], [0.0, 6.364, 0.0], [0.0, 0.0, 22.231]], "symbols": ["In", "N", "Al", "N", "Al", "N", "In", "N", "Ga", "N", "Ga", "N", "Ga", "N", "Ga", "N", "Ga", "N", "Ga", "N", "Ga", "N", "Ga", "N", "Ga", "N", "Al", "N", "Ga", "N", "Al", "N", "In", "N", "Al", "N", "Al", "N", "In", "N", "Ga", "N", "Ga", "N", "Ga", "N", "Ga", "N", "Ga", "N", "Ga", "N", "Ga", "N", "Ga", "N", "Ga", "N", "Al", "N", "Ga", "N", "Al", "N", "Al", "N", "Ga", "N", "Al", "N", "Ga", "N", "Ga", "N", "Ga", "N", "Ga", "N", "Ga", "N", "In", "N", "Ga", "N", "In", "N", "Ga", "N", "Al", "N", "Al", "N", "Al", "N", "Al", "N", "Al", "N", "Ga", "N", "Al", "N", "Ga", "N", "Ga", "N", "Ga", "N", "Ga", "N", "Ga", "N", "In", "N", "Ga", "N", "In", "N", "Ga", "N", "Al", "N", "Al", "N", "Al", "N", "Al", "N"], "positions_A": [[1.246, 6.342, 1.809], [3.35, 0.019, 1.686], [3.867, 1.622, 0.919], [0.652, 1.712, 0.793], [1.254, 4.763, 4.667], [3.146, 4.693, 4.752], [3.909, 6.359, 3.707], [0.643, 6.328, 3.827], [1.28, 3.199, 1.84], [3.255, 3.174, 1.847], [3.932, 4.754, 0.873], [0.514, 4.647, 0.812], [1.233, 1.609, 4.666], [3.174, 1.685, 4.706], [3.85, 3.2, 3.734], [0.616, 3.228, 3.711], [6.523, 0.008, 1.893], [8.498, 6.347, 1.829], [9.092, 1.634, 0.928], [5.748, 1.611, 1.129], [6.521, 4.766, 4.684], [8.459, 4.728, 4.639], [9.053, 6.365, 3.738], [6.027, 0.001, 3.751], [6.475, 3.218, 1.917], [8.442, 3.224, 1.901], [9.008, 4.753, 0.897], [5.902, 4.8, 0.9], [6.534, 1.627, 4.652], [8.489, 1.649, 4.671], [9.077, 3.193, 3.713], [5.819, 3.212, 3.752], [1.267, 3.175, 7.478], [3.373, 3.217, 7.325], [3.894, 4.777, 6.483], [0.618, 4.864, 6.421], [1.236, 1.545, 10.282], [3.112, 1.48, 10.277], [3.929, 3.175, 9.341], [0.626, 3.145, 9.5], [1.282, 6.363, 7.434], [3.264, 6.329, 7.412], [3.913, 1.588, 6.488], [0.54, 1.49, 6.464], [1.231, 4.812, 10.295], [3.166, 4.875, 10.301], [3.853, -0.004, 9.293], [0.604, 0.032, 9.301], [6.521, 3.196, 7.383], [8.493, 3.156, 7.414], [9.059, 4.8, 6.499], [5.808, 4.791, 6.494], [6.522, 1.586, 10.175], [8.468, 1.533, 10.218], [9.04, 3.181, 9.322], [6.042, 3.19, 9.235], [6.477, 6.363, 7.437], [8.439, 0.033, 7.475], [9.037, 1.571, 6.502], [5.873, 1.587, 6.485], [6.528, 4.777, 10.204], [8.492, 4.827, 10.266], [9.071, -0.003, 9.286], [5.824, -0.005, 9.283], [1.271, 6.351, 13.029], [3.184, 6.357, 13.03], [3.822, 1.575, 12.075], [0.692, 1.537, 12.096], [1.271, 4.749, 15.758], [3.184, 4.74, 15.761], [3.804, 0.005, 14.871], [0.725, 6.328, 14.846], [1.264, 3.174, 13.014], [3.205, 3.173, 13.0], [3.84, 4.773, 12.101], [0.616, 4.803, 12.146], [1.267, 1.594, 15.777], [3.202, 1.601, 15.786], [3.863, 3.151, 14.828], [0.609, 3.195, 14.859], [6.468, 0.021, 12.942], [8.584, 6.328, 12.993], [9.106, 1.595, 12.074], [5.774, 1.73, 11.942], [6.475, 4.756, 15.744], [8.598, 4.734, 15.748], [9.135, 0.011, 14.856], [5.728, 0.133, 14.887], [6.463, 3.153, 12.937], [8.404, 3.208, 13.01], [9.09, 4.758, 12.089], [5.792, 4.63, 12.001], [6.465, 1.581, 15.751], [8.408, 1.619, 15.783], [9.073, 3.158, 14.828], [5.825, 3.027, 14.716], [1.276, 3.161, 18.496], [3.188, 3.157, 18.525], [3.802, 4.78, 17.621], [0.731, 4.741, 17.584], [1.285, 1.604, 21.259], [3.213, 1.59, 21.35], [3.798, 3.19, 20.384], [0.735, 3.147, 20.301], [1.267, 0.008, 18.532], [3.202, 0.015, 18.551], [3.87, 1.572, 17.603], [0.606, 1.607, 17.613], [1.261, 4.76, 21.262], [3.201, 4.782, 21.304], [3.86, 6.358, 20.381], [0.615, 0.029, 20.384], [6.478, 3.182, 18.58], [8.598, 3.15, 18.516], [9.14, 4.785, 17.617], [5.727, 4.901, 17.683], [6.47, 1.579, 21.384], [8.581, 1.567, 21.281], [9.147, 3.196, 20.382], [5.721, 3.319, 20.525], [6.463, -0.0, 18.53], [8.412, 0.03, 18.55], [9.071, 1.574, 17.598], [5.832, 1.472, 17.53], [6.474, 4.803, 21.318], [8.401, 4.807, 21.302], [9.074, 6.355, 20.367], [5.823, 6.253, 20.305]]}, "run_times": ["r²SCAN+rVV10 relaxation of the 32-atom cell in our DFT code (32 atoms): 21 s on 16 vCPUs (Intel Xeon).", "HSE06 levels of the 32-atom cell in our DFT code (32 atoms): 25 s on 16 vCPUs (AMD EPYC).", "r²SCAN+rVV10 relaxation of a random cell of 256 atoms in our DFT code, 12 runs (256 atoms): 116 to 319 s each on 32 vCPUs (AMD EPYC, Intel Xeon).", "HSE06 levels of a random cell of 256 atoms in our DFT code, 6 runs (256 atoms): 118 to 157 s each on 32 vCPUs (AMD EPYC, Intel Xeon).", "HSE06 levels of a random cell of 256 atoms in our DFT code, 6 runs (256 atoms): 17 to 23 s each on one H100."]}